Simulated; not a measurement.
{"formula": "La2Pt3ZnAl4", "space_group": "P-4m2", "property": "electric field gradients and quadrupole couplings", "method": {"name": "r²SCAN", "program": "dft", "known_error": "These runs use's own PAW data, which differ from the ground state's."}, "notes": ["The gradients are for atoms at rest. Vzz is the tensor's principal value of largest size. A coupling is the size of eQVzz/h, for the isotope's tabulated quadrupole moment Q (Stone, IAEA, INDC(NDS)-0833, 2021). A site's number counts its element's sites in the structure's order.", "Spin–orbit coupling is left out, which can move the gradients at and beside Pt. In our tests it moved some heavy elements' by next to nothing, and Bi's in Bi₂Se₃ by over half.", "At La, Zn, Al1, Al2 and Al3, a coarser mesh of k-points may change the gradient by up to a quarter, or by 0.04 × 10²¹ V/m² where it is small."], "caution": "Some of these results are doubtful; see the notes after them.", "structure": {"cell": {"a": 4.343, "c": 10.415}, "sites": [["La", "2g", 0, 0.5, 0.2492], ["Pt", "1a", 0, 0, 0], ["Pt", "2g", 0, 0.5, 0.6285], ["Zn", "1b", 0.5, 0.5, 0], ["Al", "1c", 0.5, 0.5, 0.5], ["Al", "1d", 0, 0, 0.5], ["Al", "2g", 0, 0.5, 0.8695]], "relaxed_in": "r²SCAN", "starting_structure": "a calculated one from the Alexandria database"}, "values": {"sites": {"La": {"Vzz_1e21_V_per_m2": 7.92, "asymmetry": 0.24, "isotope": "139La", "quadrupole_coupling_size_MHz": 39.5, "highest_NQR_line_MHz": 8.41}, "Pt1": {"Vzz_1e21_V_per_m2": -3.11, "asymmetry": 0.0, "Vzz_axis": "along c"}, "Pt2": {"Vzz_1e21_V_per_m2": 1.84, "asymmetry": 0.93, "Vzz_axis": "at right angles to c"}, "Zn": {"Vzz_1e21_V_per_m2": -3.03, "asymmetry": 0.0, "isotope": "67Zn", "quadrupole_coupling_size_MHz": 8.94, "highest_NQR_line_MHz": 2.68}, "Al1": {"Vzz_1e21_V_per_m2": -0.18, "asymmetry": 0.0, "isotope": "27Al", "quadrupole_coupling_size_MHz": 0.646, "highest_NQR_line_MHz": 0.194}, "Al2": {"Vzz_1e21_V_per_m2": 0.04, "asymmetry": 0.0, "isotope": "27Al", "quadrupole_coupling_size_MHz": 0.153, "highest_NQR_line_MHz": 0.046}, "Al3": {"Vzz_1e21_V_per_m2": 0.88, "asymmetry": 0.24, "isotope": "27Al", "quadrupole_coupling_size_MHz": 3.11, "highest_NQR_line_MHz": 0.922}}}, "ground_state": {"method": "r²SCAN", "program": "dft", "energy_above_hull_meV_per_atom": 17, "magnetic_order": "none"}, "notes_on_the_results": {"notes": ["At Pt1, a coarser mesh of k-points changes the gradient by 14%.", "At Pt2, a coarser mesh of k-points changes the gradient by 8%.", "By Löwdin's projections in the DFT code, Pt1's d orbitals hold 9.09 electrons, and dxy + dx²−y² − (dxz + dyz)/2 − dz² is +0.02, with z along the axis of Vzz; Pt2's d orbitals hold 9.03 electrons, and dxy + dx²−y² − (dxz + dyz)/2 − dz² is 0.00, with z along the axis of Vzz. These counts move charge from anions to cations, so they compare only between sites with like neighbours, and to about 0.03 electron. A positive imbalance makes Vzz more positive, but uneven p orbitals, which aren't counted, often outweigh it.", "The gradient at Pt1 and Pt2 is what is left of large parts that cancel.", "We haven't compared a gradient at Pt1 and Pt2 with measurement, so the known error doesn't cover it.", "Where the asymmetry is near 1, Vzz's sign and axis say little."]}, "run_times": {"this_property": ["r²SCAN single point with electric field gradients (10 atoms, 1,960 k-points): 2.7 min on 4 vCPUs (Intel Xeon).", "r²SCAN single point with electric field gradients on a coarser k-mesh as a check (10 atoms, 968 k-points): 59 s on 4 vCPUs (Intel Xeon).", "r²SCAN single point (10 atoms, 432 k-points): 32 s on 4 vCPUs (AMD EPYC).", "Together these used 17 vCPU-minutes."]}}